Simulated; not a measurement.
{"formula": "Y3Fe6CoNi2", "space_group": "R-3m", "property": "relaxed structure and formation energy", "method": {"name": "r²SCAN", "program": "dft", "known_error": "On magnetic metals in our tests, it missed measured formation enthalpies by 0.08 eV per atom and volumes by 2% on average. Its competing phases and elements may have used any of our builds. Put on one zero, their energies agreed within 0.13 meV per atom in nine of ten, but about one magnetic run in fifty ended in another state."}, "notes": ["A learned potential took the relaxation's first steps, and DFT finished it. No distortion of lower symmetry was looked for, except any that an order of spins or orbitals brings, so the crystal may be unstable against one.", "The hull is built from a list of measured and predicted phases of these elements, in the same method. Most of those were relaxed by a learned potential and then loosely by DFT, which in a few left the potential's cell as it was.", "In our tests the cohesive energies of 22 transition metals missed by 0.4 eV per atom on average, and a compound carries its elements' errors in proportion.", "The states at the Fermi level are averaged over about 0.1 eV.", "A label such as Y1 counts that element's sites, in the structure's order.", "Our list of phases has no other structure of this formula, so none was compared.", "r²SCAN puts the magnetic metals Cr, Fe and Co too low in energy beside many of their compounds, so one that has been made can seem unstable, most of all where that element is among its competing phases. In our tests, the formation energies of CoSb, Co₂P, Zr₂Co, HfCo₂, FeGe, FeSi and Cr₃Si lay about 0.1 to 0.2 eV per atom above measured ones, but those of Pt's alloys with Cr or Fe (CrPt₃, FePt, FePt₃ and Fe₃Pt) lay about as far below.", "r²SCAN can give a metal moments that are too large, or that the real one lacks, and can choose the wrong order."], "structure": {"cell": {"a": 5.097, "c": 24.629}, "sites": [["Y", "3a", 0, 0, 0], ["Y", "6c", 0, 0, 0.1421], ["Fe", "18h", 0.1657, 0.8343, 0.4152], ["Co", "3b", 0, 0, 0.5], ["Ni", "6c", 0, 0, 0.3318]], "relaxed_in": "r²SCAN", "before_relaxation": {"source": "a calculated one from the Open Quantum Materials Database", "space_group": "R-3m", "cell": {"a": 5.024, "c": 24.629}, "sites": [["Y", "3a", 0, 0, 0], ["Y", "6c", 0, 0, 0.1417], ["Fe", "18h", 0.1664, 0.8336, 0.4154], ["Co", "3b", 0, 0, 0.5], ["Ni", "6c", 0, 0, 0.3325]]}}, "values": {"formation_energy_eV_per_atom": -0.085, "energy_above_hull_meV_per_atom": 91, "cohesive_energy_eV_per_atom": 4.62, "band_gap_eV": 0.0, "states_at_fermi_level_per_eV_per_atom": 0.57, "unenhanced_sommerfeld_coefficient_mJ_per_K2_per_mol_of_atoms": 1.33, "density_g_per_cm3": 6.99, "volume_Å3_per_atom": 15.39, "magnetic_order": "ferromagnetic", "kind_of_order_is_decided_in_this_method": true, "net_moment_μB_per_formula_unit": 15.76, "dimensions_of_bonding": 3, "is_polar": false, "nearest_neighbours_Å": {"Fe–Ni": 2.47, "Fe–Co": 2.55, "Y–Ni": 2.94, "Y–Fe": 2.95}, "neighbours": {"Y1": "6 Ni at 2.94 Å, 12 Fe at 3.25 Å and 2 Y at 3.50 Å", "Y2": "9 Fe (6 at 2.95 and 3 at 3.07 Å), 3 Co at 3.00 Å and 4 Y (3 at 3.18 and 1 at 3.50 Å)", "Fe": "2 Ni at 2.47 and 2.52 Å, 4 Fe (2 at 2.53 and 2 at 2.56 Å), 1 Co at 2.55 Å and 5 Y (2 at 2.95, 1 at 3.07 and 2 at 3.25 Å) [icosahedron]", "Co": "6 Fe at 2.55 Å and 6 Y at 3.00 Å [icosahedron]", "Ni": "6 Fe (3 at 2.47 and 3 at 2.52 Å), 3 Y at 2.94 Å and 3 Ni at 2.94 Å"}, "lowest_mixture_of_other_formulas": [{"formula": "Fe4Co", "space_group": "I4/mmm", "share_of_atoms": 0.417, "formation_energy_eV_per_atom": -0.109, "structure_is_from": "Alexandria"}, {"formula": "YNi", "space_group": "Pnma", "share_of_atoms": 0.293, "formation_energy_eV_per_atom": -0.374, "structure_is_from": "the Materials Project"}, {"formula": "Y6Fe23", "space_group": "Fm-3m", "share_of_atoms": 0.21, "formation_energy_eV_per_atom": -0.017, "structure_is_from": "the Materials Project"}, {"formula": "Y3Ni", "space_group": "Pnma", "share_of_atoms": 0.08, "formation_energy_eV_per_atom": -0.206, "structure_is_from": "the Materials Project"}], "energy_above_that_mixture_meV_per_atom": 91}, "notes_on_the_results": {"notes": ["The formation energy is relative to hcp Y (ferromagnetic in r²SCAN, unlike the real metal; the moments lower that metal by about 40 meV per Y atom), ferromagnetic bcc Fe, ferromagnetic fcc Co (lower in r²SCAN than its usual form) and ferromagnetic fcc Ni."]}, "run_times": {"relaxation_and_ground_state": ["The learned potential PET-OMat, first guess at the structure, which DFT may not use (12 atoms): 9 s on 4 vCPUs (AMD EPYC).", "r²SCAN single point (12 atoms, 64 k-points, spin-polarised): 23 s on 4 vCPUs (AMD EPYC).", "r²SCAN relaxation, 3 runs (spin-polarised): from 22 s (12 atoms, 256 k-points, 6 steps) to 81 s (12 atoms, 242 k-points, 14 steps) on 16 vCPUs (AMD EPYC), summing to 2.1 min.", "r²SCAN single point, 6 runs (12 atoms, light settings): from 12 s (196 k-points) to 29 s (196 k-points, spin-polarised) on 4 vCPUs (AMD EPYC), summing to 1.9 min.", "r²SCAN single point, 12 runs (spin-polarised): from 13 s (24 atoms, 128 k-points, light settings) to 54 s (48 atoms, 64 k-points, light settings) on 16 vCPUs (AMD EPYC), summing to 5.2 min.", "r²SCAN single point with band energies (12 atoms, 512 k-points, bands at 150 k-points, spin-polarised): 24 s on 16 vCPUs (AMD EPYC).", "Together these used 2.2 vCPU-hours."]}}